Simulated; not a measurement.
{"formula": "NaGe3P3", "space_group": "Pmc2_1", "property": "orbital make-up of the electronic states", "method": {"name": "r²SCAN, with Löwdin's projections of the states", "program": "our DFT code", "known_error": "In our tests on 61 crystals, our DFT code and VASP agreed within 0.05 eV on a centre and 1 point on a share nine times in ten, but another choice of orbitals often changes a share by 10 to 60% of itself, and typically moves a centre by 0.1 eV, or by 0.3 for an early metal's d and 0.7 for a metal's p."}, "notes": ["Our DFT code projects the states on free atoms' orbitals, made orthogonal by Löwdin's method, and our own script averages over energy, so counts and shares are approximate.", "A shell's centre is the mean energy of the middle 80% of its filled states, over all its element's atoms, and its marks are the means around their 10% and 90% points. Its count includes its share of the bonds, so a formally empty shell has one too.", "Energies are from the valence-band top, and states are counted down to −17 eV. A shell may have gaps between its marks, so its centre is a mean and needn't be a level. Weight in a distant band can pull a mark far out, and the centre too.", "The shares of the highest filled and the lowest empty state are means over any states that are degenerate with them. Those within 0.3 eV can differ, since a flatter band nearby can outweigh that state.", "The rest of the states lies in shells that aren't named, such as most elements' outer s, or in no orbital, as between the atoms. Most metals' empty p shells aren't projected on, so their neighbours' counts and shares take in part of that weight.", "The remaining notes are on the crystal's structure and ground state.", "The gap in r²SCAN is typically 20 to 30% too narrow, by our tests."], "values": {"filled_shells": {"Ge 4s": {"electrons_per_atom": 1.4, "centre_eV": -8.31, "lower_mark_eV": -12.7, "upper_mark_eV": -2.7}, "Ge 4p": {"electrons_per_atom": 2.5, "centre_eV": null, "lower_mark_eV": null, "upper_mark_eV": -0.7}, "P 3p": {"electrons_per_atom": 3.7, "centre_eV": -2.88, "lower_mark_eV": -7.3, "upper_mark_eV": -0.9}}, "shares_within_0.3_eV_of_the_valence_band_top_percent": {"Ge 4p": 48, "P 3p": 39, "Ge 4s": 9, "the rest": 4}, "shares_within_0.3_eV_of_the_conduction_band_bottom_percent": {"P 3p": 46, "Ge 4s": 28, "Ge 4p": 8, "the rest": 17}, "shares_of_the_highest_filled_state_percent": {"P 3p": 45, "Ge 4p": 42, "Ge 4s": 10, "the rest": 2}, "shares_of_the_lowest_empty_state_percent": {"P 3p": 50, "Ge 4s": 31, "Ge 4p": 3, "the rest": 16}}, "structure": {"cell": {"a": 3.63, "b": 8.412, "c": 10.444}, "sites": [["Na", "2a", 0, 0.1345, 0], ["Ge", "2a", 0, 0.2053, 0.2854], ["Ge", "2a", 0, 0.502, 0.8508], ["Ge", "2b", 0.5, 0.317, 0.5853], ["P", "2a", 0, 0.2725, 0.7209], ["P", "2b", 0.5, 0.129, 0.4226], ["P", "2b", 0.5, 0.434, 0.9875]], "relaxed_in": "r²SCAN", "starting_structure": "a measured one from the Crystallography Open Database"}, "ground_state": {"method": "r²SCAN", "program": "our DFT code", "energy_above_hull_meV_per_atom": 0, "magnetic_order": "none"}, "notes_on_the_results": {"notes": ["Part of Ge 4p lies far down, among the s bands, which pull its lower mark down to −10.7 eV, and can pull its centre too, which comes out at −3.87 eV, so neither is given as a value."]}, "run_times": {"this_property": ["Our DFT code, r²SCAN single point with density of states (14 atoms, 63 k-points, 630-point k-mesh for the density of states): 34 s on 16 vCPUs (AMD EPYC)."]}}